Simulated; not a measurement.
{"material": "P4₂/nmc ZrO₂(001) on Fm-3m Ni(100)", "what": "A dielectric film's permittivity, and the inverse capacitance of its ideal interface, calculated in r²SCAN+rVV10", "check_against_measurements": "The interface capacitance from this method failed its check against measurements, so it is only an ideal, abrupt interface's and shouldn't be taken for a real device's. On six measured capacitors it did worse than guessing, being about 60 m²/F too low for two of amorphous Al₂O₃, for which sapphire stood in, and from 7 too low to 9 too high for the others. The permittivities were far better than guessing, but also missed the bars that were set beforehand: the static one through a few crystals with soft modes, and the electronic one narrowly.", "cell": {"method": "Both lattices are from r²SCAN+rVV10 in VASP, and the electrode is strained to fit the film. This is the pair's smallest fit, whose faces needn't be those that would grow. The learned potential PET-MAD, with D3's dispersion, relaxed 32 placings and chose the endings and how the two lie. The potential has no spin, so it held the electrode rigid, with stand-ins for any Fe or Co. r²SCAN+rVV10 in our DFT code then relaxed the stack to 0.01 eV/Å, within any symmetry that it nearly had, and with the electrode's last 3 Å held where that potential left it. In DFT the electrode started as a ferromagnet. It wasn't searched for unstable modes, and nothing tests whether the two would react.", "film": {"bulk_lattice_lengths_A": [3.596, 3.596, 5.201], "atoms": 27, "thickness_between_outer_atoms_A": 22.8, "plane_at_the_interface_before_relaxing": "1 O"}, "electrode": {"bulk_lattice_lengths_A": [3.469, 3.469, 3.469], "atoms": 12, "thickness_between_outer_atoms_A": 8.3, "plane_at_the_interface_before_relaxing": "2 Ni", "strain_in_the_plane": "+3.7% and +3.7%"}, "shortest_distance_across": "1.99 Å, from the electrode's Ni to the film's O"}, "definitions": "The permittivity is along the film's normal. For a film of thickness t, 1/C per area is t/(ε ε₀) plus this one interface's inverse capacitance, and a capacitor's other interface adds its own. t counts from where the film would begin if all its atoms had the density of its middle, and each Å by which that plane is moved into the film adds 11.29/ε m²/F. A negative value only means that the film acts thinner than t. The added oxide thickness is the same quantity in Å of SiO₂. The electrode's imperfect screening is included. A small part of that, the Fermi level's rise within its bands, was worked out from its levels outside the program. Here t counts from 1.18 Å above the electrode's highest atom. Our DFT code's own output counts t from the input's dielectric_boundary, midway between the two sides, and lacks that small part, so it prints another value.", "with_relaxed_ions": {"method": "r²SCAN+rVV10, on 7×7 k-points with 0.15 eV of Gaussian smearing. A charged sheet over the film draws in 3×10¹² electrons per cm², and the values come from a straight line through the potential's change in the film. The ions relax in its field, at 0 K, with the film free along its normal and in shear but clamped in its plane. Constant forces cancel those that the first relaxation left.", "program": "Our DFT code (PAW, 500 eV)", "known_error": "The permittivity was a median of 4% from measurements at room temperature, on 39 crystals, but four of the five measured above 30 came out 18 to 110% too high. The inverse capacitance failed its check, and in trials on about 40 stacks a thicker film, a tighter relaxation or an electrode's finer k-mesh moved it by up to 0.8 m²/F, but for one that then fell into another structure.", "warnings": ["Some of these results are doubtful; see the notes after them."], "moment_of_the_cell_bohr_magnetons": 8.9, "errors_from_the_lines_bend_and_any_leak_alone": {"permittivity": 0.4, "inverse_capacitance_m2_per_F": 0.2}, "static_permittivity": 17.5, "inverse_interface_capacitance_m2_per_F": 1.1, "added_oxide_thickness_A": 0.4, "notes_on_the_results": {"warnings": ["The gate stack's results may be inaccurate because the permittivity varies by 2.1% near the middle of the film. Use a thicker film of one material."]}}, "with_frozen_ions": {"method": "r²SCAN+rVV10, on 7×7 k-points with 0.15 eV of Gaussian smearing. A charged sheet over the film draws in 3×10¹² electrons per cm², and the values come from a straight line through the potential's change in the film. The ions are frozen.", "program": "Our DFT code (PAW, 500 eV)", "known_error": "The permittivity was 5% too high on average, against 36 measured crystals. This inverse capacitance wasn't compared with measurements. A k-mesh twice as fine moved it by up to 0.3 m²/F on ten electrodes. VASP repeated it within 0.5 on five of the six stacks that had a value in both codes.", "moment_of_the_cell_bohr_magnetons": 8.9, "errors_from_the_lines_bend_and_any_leak_alone": {"permittivity": 0.02, "inverse_capacitance_m2_per_F": 0.1}, "electronic_permittivity": 4.69, "inverse_interface_capacitance_m2_per_F": -0.4, "added_oxide_thickness_A": -0.2}, "bulk_crystal": {"method": "The dielectric response of the film's bulk crystal in r²SCAN+rVV10, along the film's normal, at 0 K and in a fixed cell", "program": "our DFT code", "known_error": "Against measurements, the electronic value was 5% too high on average (41 crystals). The static one was a median of 5% off (43), but up to 60% too high where a mode is soft, and over three times too high in rutile.", "warnings": ["Some of these results are doubtful; see the notes after them."], "pressure_at_this_lattice_GPa": -0.3, "static_permittivity": 18.1, "electronic_permittivity": 4.73, "notes_on_the_results": {"warnings": ["The static dielectric tensor may be off by 0.1% because a polar mode is soft. Rerun with .accuracy('high') and without any SCF tolerance, then compare the two tensors."]}}, "structure": {"about": "As relaxed above. The first 27 atoms are the film's.", "cell_in_the_plane_A": [[3.596, 0.0], [0.0, 3.596]], "symbols": "O Zr O O Zr O O Zr O O Zr O O Zr O O Zr O O Zr O O Zr O O Zr O Ni Ni Ni Ni Ni Ni Ni Ni Ni Ni Ni Ni", "positions_A": "1.69 -0.02 38.64; 1.69 1.78 37.70; 3.49 1.78 36.77; 1.69 -0.01 36.03; 3.49 0.00 35.06; 3.49 1.80 34.06; 1.69 0.01 33.45; 1.69 1.80 32.44; -0.11 1.81 31.42; 1.69 0.01 30.85; -0.11 0.01 29.83; -0.11 1.81 28.80; 1.69 0.01 28.26; 1.69 1.81 27.23; -0.11 1.81 26.20; 1.69 0.02 25.65; -0.11 0.02 24.62; -0.11 1.82 23.60; 1.69 0.02 23.05; 1.68 1.82 22.02; -0.11 1.82 21.00; 1.68 0.03 20.42; -0.11 3.63 19.41; 3.48 1.83 18.41; 1.68 3.63 17.77; 1.69 1.83 16.82; 3.48 1.85 15.82; 0.79 2.76 6.00; 0.79 0.96 7.66; 0.78 2.75 9.34; 0.78 0.96 11.00; 0.80 2.77 12.65; 0.81 0.93 14.32; 2.58 0.96 6.00; 2.58 2.76 7.66; 2.59 0.96 9.34; 2.59 2.76 11.00; 2.57 0.95 12.65; 2.56 2.78 14.32"}, "run_times": ["structure search with the learned potential PET-MAD and D3 (39 atoms): 72 s on 16 vCPUs (AMD EPYC).", "r²SCAN+rVV10 relaxation of the stack in our DFT code (39 atoms): 298 s on 16 vCPUs (AMD EPYC).", "r²SCAN+rVV10 gating of the stack with frozen ions in our DFT code (39 atoms): 684 s on 16 vCPUs (AMD EPYC).", "r²SCAN+rVV10 gating of the stack with relaxed ions in our DFT code (39 atoms): 1,312 s on 32 vCPUs (AMD EPYC).", "r²SCAN+rVV10 dielectric response of the bulk crystal in our DFT code (6 atoms): 16 s on 16 vCPUs (AMD EPYC)."]}